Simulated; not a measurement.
{"formula": "Sr3Cu2Fe2O5Se2", "space_group": "I4/mmm", "property": "lattice thermal conductivity", "of": {"temperature_K": 600}, "method": {"name": "the phonons' Boltzmann equation with three-phonon, four-phonon and isotope scattering but none by spins, and wave-like tunnelling between branches, on forces from r²SCAN", "program": "The DFT code, phono3py 4.13 and FourPhonon 1.3, with our own scripts for the force constants", "known_error": "In our tests near 300 K, some in PBEsol, crystals that were too anharmonic for this method or had imaginary modes came out at 0.3 to 4 times the measured value."}, "notes": ["The crystal is taken as perfectly ordered, and any mixing of its elements on one kind of site, as in a solid solution, would usually lower the conductivity, and greatly if their masses differ widely.", "An element's sites are numbered in the order in which the structure lists them.", "Wavevectors q are in the reciprocal axes of the conventional cell.", "The remaining notes are on the crystal's structure and ground state.", "r²SCAN can choose the wrong magnetic order, or give one to a crystal that really has none."], "caution": "Some of these results are doubtful; see the notes after them.", "structure": {"cell": {"a": 3.943, "c": 27.14}, "sites": [["Sr", "2a", 0, 0, 0], ["Sr", "4e", 0, 0, 0.1367], ["Cu", "4d", 0, 0.5, 0.25], ["Fe", "4e", 0, 0, 0.4311], ["O", "2b", 0, 0, 0.5], ["O", "8g", 0, 0.5, 0.0783], ["Se", "4e", 0, 0, 0.3064]], "relaxed_in": "r²SCAN", "starting_structure": "a calculated one from the Materials Project"}, "values": {"conductivity_W_per_m_K": null}, "ground_state": {"method": "r²SCAN", "program": "dft", "energy_above_hull_meV_per_atom": 0, "magnetic_order": "antiferromagnetic"}, "notes_on_the_results": {"notes": ["The conductivity isn't settled, since at 600 K the calculated widths of its phonons are on average 21.9% of their frequencies, counting none as over 100%, and we trust this perturbation theory only up to 8%. Without four-phonon scattering, whose calculated rates are unsure once they are so high, the mean width would be 12.1%. The fitted force constants give no imaginary phonon.", "The solution itself came to 1.09 W/(m K), as a mean over directions. That and the figures below may be far off, and count as no values. In our tests, crystals that were too anharmonic mostly came out at 0.4 to 0.9 times their measured conductivities, but CuI at 4 times. The force constants were fitted to the forces in 38 randomly displaced supercells, with Born charges found by perturbation theory with PBEsol+U, on the crystal as relaxed in that, with a U of 3.5 eV on Fe.", "By direction, the solution came to 1.28 W/(m K) in the plane of a and b, and 0.73 along c. These values by direction aren't settled, since the mesh of phonons is too coarse for them.", "The forces are those of the antiferromagnetic state that was calculated, at 0 K. Its spins then have less symmetry than the crystal, so the fit averages the force constants over their domains, and misses the harmonic forces by 0.9%. Heat that the spins carry is left out, and so is their scattering of phonons. That scattering would lower the lattice's part, above all where the spins are disordered. In our test at 300 K, MnF₂, MnO and MnTe, and NiO and Fe₂O₃ with a U, came out at 0.7 to 1.4 times their measured conductivities, but Cr₂O₃ at 3.4 times.", "The heat capacity is 2.65 MJ/(m³ K). In displacements as large as classical thermal motion's, the cubic forces are 26% of the harmonic ones. The strongest bonds set that figure, which says little of a loosely held atom. Over all the modes, most of which carry little heat, the phonons' widths are on average 21.9% of their frequencies, and would be 12.1% without four-phonon scattering. Four-phonon collisions make 26% of the scattering of those that carry the heat.", "Half of the heat is carried by phonons below 207 cm⁻¹, and nine tenths below 420, in a spectrum that reaches 761 and whose widest gap runs from 605 to 713. Half is carried by free paths of over 0.72 nm, in modes that hold 7.1% of the heat capacity. Half is carried by phonons that are faster than 2.6 km/s, and half by those that live longer than 0.32 ps. These medians follow whichever modes still carry the heat, so more scattering can raise them.", "By frequency, in steps of 50 cm⁻¹ from zero, the shares of the heat are 28, 5, 11, 4, 9, 11, 12, 5, 7 and 3%, with 3% above 500. By branch, counted from the lowest at each wavevector, the first 6 carry 7, 6, 16, 0, 1 and 0%, and the other 36 together 69%.", "These are the 8 modes with the largest shares of the heat on this mesh of 486 wavevectors, each with its number of equivalent wavevectors, its frequency, speed and lifetime, and their joint share: branch 3 at q = (0, 0, 1/3), ×2, 18 cm⁻¹, 4.5 km/s, 70 ps, 13.1%; branch 3 at q = (0, 0, 2/3), ×2, 37 cm⁻¹, 4.3 km/s, 7.0 ps, 1.4%; branch 1 at q = (1/9, 1/9, 1/3), ×8, 33 cm⁻¹, 2.0 km/s, 4.2 ps, 1.4%; branch 1 at q = (1/9, 0, 2/3), ×8, 30 cm⁻¹, 2.0 km/s, 4.4 ps, 1.3%; branch 1 at q = (1/9, 0, 1/3), ×8, 27 cm⁻¹, 2.6 km/s, 1.9 ps, 1.3%; branch 2 at q = (1/9, 0, 0), ×4, 31 cm⁻¹, 2.6 km/s, 3.0 ps, 1.3%; branch 2 at q = (1/9, 1/9, 1/3), ×8, 37 cm⁻¹, 2.5 km/s, 2.3 ps, 1.1%; branch 2 at q = (1/9, 0, 1/3), ×8, 32 cm⁻¹, 2.5 km/s, 1.5 ps, 1.0%. The modes nearest Γ also stand for the longer waves that the mesh misses, so their shares, and those of the lowest frequencies, depend on the mesh. The four-phonon rates are sampled at random, so the lifetime and share of a mode that is scattered mostly that way can be far off.", "It would be 34% higher without four-phonon scattering, the same with one isotope of each element, and the same by relaxation times, which treat every collision as resisting the flow. Tunnelling between modes gives 44% of it, or 0.48 W/(m K), which is left out of the shares of the heat above. Our own correction for the longest sound waves, which phono3py's mesh samples poorly, has taken 2% off the conductivity. In grains of 100 nm, whose walls scatter every phonon, it is 1.03 W/(m K), or 94% as much. Of the heat in those grains, tunnelling aside, half is carried below 227 cm⁻¹ and nine tenths below 431, and the lowest three branches carry 22%. Tunnelling isn't calculated again for the mean values without four-phonon scattering, with one isotope of each element and in grains, but is held at 0.48 W/(m K).", "By the fitted force constants, the lowest optical mode at Γ is 51 cm⁻¹, moving the atoms mostly perpendicular to c, with 44% of its kinetic energy on Cu, 32% on Se and 18% on Sr (18% on Sr2); and the lowest mode of the waves that double the cell, at the zone-boundary point q = (0, 0, 1), is 29 cm⁻¹, moving the atoms mostly perpendicular to c, with 43% of its kinetic energy on Sr (25% on Sr2 and 18% on Sr1), 19% on Fe, 14% on Se, 13% on O (10% on O2) and 11% on Cu. Under 40 cm⁻¹ the fit can be off by tens of cm⁻¹, and can hide a weak instability.", "At 600 K its phonons are strongly damped. Heat then also shifts their frequencies, which is left out, and can change the value by a third or more.", "A separate calculation of its harmonic spectrum, by frozen waves, found no imaginary mode at its own wavevectors.", "The remaining notes are on the crystal's structure and ground state.", "Without a U, the gap in r²SCAN of a compound with moments on an open d shell can be several times too narrow."]}, "run_times": {"this_property": ["Drawing of randomly displaced supercells: 2 s on 4 vCPUs (Intel Xeon).", "r²SCAN single point, 42 runs (spin-polarised): from 50 s (84 atoms, 6 k-points) to 9.4 min (140 atoms, 16 k-points) on 16 vCPUs, summing to 98 min.", "PBEsol+U single point (28 atoms, 20 k-points, spin-polarised): 26 s on 4 vCPUs (AMD EPYC).", "PBEsol+U single point, 2 runs (28 atoms, spin-polarised): 20 s (100 k-points) and 49 s (160 k-points) on 16 vCPUs (AMD EPYC).", "PBEsol+U relaxation (28 atoms, 60 k-points, spin-polarised, 6 steps): 41 s on 16 vCPUs (AMD EPYC).", "PBEsol+U single point with band energies, 2 runs (28 atoms, 100 k-points, spin-polarised): 37 s (bands at 19 k-points) and 63 s (bands at 78 k-points) on 16 vCPUs.", "PBEsol+U DFPT permittivity and Born charges with their ground state (28 atoms, 100 k-points, 384-point k-mesh for the field's response in a reduced basis, spin-polarised): 34 min on 32 vCPUs (Intel Xeon).", "phono3py and FourPhonon, phonon Boltzmann transport with three-phonon scattering and randomly sampled four-phonon processes, after a fit of force constants to given forces (14 atoms, 486 three-phonon q-points): 3.4 min on 16 vCPUs (AMD EPYC).", "Together these used 46 vCPU-hours."]}}